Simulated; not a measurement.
{"formula": "Ba6AuZn5", "space_group": "Cmmm", "property": "optical response and colour of a metal", "method": {"name": "r²SCAN", "program": "dft", "known_error": "In our tests on 21 metals, its reflectance near 633 nm missed the measured one by 4 percentage points in the median, but by 19 to 28 in copper, TiN and AuAl₂, and in an earlier test by 38 in VN."}, "notes": ["The spectrum is that of independent particles, without local fields or spin–orbit coupling. The free electrons' damping isn't calculated, but taken as 0.1 eV. The transitions between bands are smeared by 0.1 eV, and their lifetimes, which would smooth peaks and dips, are left out.", "A reflectance is a flat surface's at normal incidence, and the colour is that of its mirror reflection in daylight. They and ε are means over polarisations. The film is free-standing and has that mean ε, and the sunlight is AM1.5G. The sphere is far smaller than the wavelength, and a value for a range is a mean over photon energy. The dip is the lowest clear local minimum from 390 to 750 nm, and its place is only rough.", "The lowest plasmon is taken as the first energy at which ε₁ rises through zero with an ε₂ under 2, or under 5 if that zero is sharp. The strongest peak of energy loss can lie far higher."], "values": {"unscreened_plasma_energy_of_free_electrons_eV": 3.89, "least_unscreened_plasma_energy_over_polarisations_eV": 3.74, "polarisation_of_plasmon_and_onset": "none, as they are those of the mean ε", "lowest_plasmon_eV": 3.43, "interband_onset_eV": null, "width_of_clear_window_above_plasmon_eV": 0.0, "reflectance_percent": {"450 nm": 63, "550 nm": 56, "633 nm": 47, "650 nm": 47}, "permittivity_at_633_nm": {"ε1": -1.8, "ε2": 11}, "dip_in_reflectance": {"wavelength_nm": 650, "reflectance_percent": 47}, "interband_ε2": {"0.5 eV": 38, "0.75 eV": 21, "1 eV": 21, "1.25 eV": 18, "1.5 eV": 11, "2 eV": 11, "3 eV": 3.4, "5 eV": 3.4}, "plasmonic_quality_−ε1/ε2_at_633_nm": 0.17, "colour_CIELAB": {"L*": 79, "a*": -5, "b*": -6, "C*": 8}, "sunlight_absorbed_by_an_opaque_piece_percent": 37, "daylight_through_a_10_nm_film_percent": 36, "width_of_hyperbolic_range_eV": 0.0, "absorption_of_a_small_sphere_in_water_um2_per_um3": {"400 to 700 nm": 40, "700 to 1350 nm": 8.5}, "mean_interband_ε2_from_800_to_2500_nm": 20}, "structure": {"cell": {"a": 5.732, "b": 17.297, "c": 8.11}, "sites": [["Ba", "4k", 0, 0, 0.2449], ["Ba", "8n", 0, 0.3364, 0.2493], ["Au", "2b", 0.5, 0, 0], ["Zn", "2c", 0.5, 0, 0.5], ["Zn", "4i", 0, 0.1768, 0], ["Zn", "4j", 0, 0.1655, 0.5]], "relaxed_in": "r²SCAN", "starting_structure": "a calculated one from the Alexandria database"}, "ground_state": {"method": "r²SCAN", "program": "dft", "energy_above_hull_meV_per_atom": 40, "magnetic_order": "none"}, "notes_on_the_results": {"notes": ["The free electrons' plasma energy is 3.89 eV (4.1 along a, 3.8 along b and 3.7 along c). With the transitions between bands, the lowest plasmon lies at 3.43 eV, where the mean ε₁ rises through zero and ε₂, with the free electrons' part, is 2.5. With such a loss a zero counts only if its width is under a fifth of its energy, and this one's width is 0.48 eV. By axis, the lowest plasmons are: 3.43 eV along a, 3.45 eV along b and 3.41 eV along c.", "Up to 8 eV, the mean ε₂ of the transitions between bands has local peaks of 12 at 2.2 eV, 7.0 at 4.1 eV and 3.0 at 6.4 eV. It is already over 1 at 0.3 eV, the lowest energy that is looked at, so no onset is given. It is over 1 at the plasmon, so no clear window, in which it would stay under 1, opens there.", "Between 0.5 and 5 eV, a small sphere of it in water absorbs with its most prominent peak at 3.19 eV, where its cross-section for each volume is 95 μm² per μm³ and ε is −2.3 + 2.9i for the polarisation that absorbs most. By 5 eV that cross-section has risen further, to 143. The sphere's plasmon needs ε₁ near −3.5 and a small ε₂."]}, "run_times": {"this_property": ["r²SCAN single point with independent-particle optics (12 atoms, 144 k-points, 208 bands, k·p interpolation between the k-points): 3.3 min on 4 vCPUs (AMD EPYC)."]}}